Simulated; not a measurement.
{"formula": "TbTmSi2O7", "space_group": "C2", "property": "refractive index and optical absorption", "method": {"name": "r²SCAN by independent particles, moved to HSE06's gap, without excitons, local fields, phonons or spin–orbit coupling", "program": "our DFT code", "known_error": "We have no test with 4f electrons held in the core, and in our tests on 54 other crystals with direct gaps over 1.2 eV, it missed the refractive index measured below the gap by 3% on average."}, "notes": ["The 4f electrons of Tb and Tm are held in the core, so every transition from or to them is missing, and the real crystal can absorb light below these onsets.", "The onsets share the error of HSE06's gap. In our tests on 19 crystals other than halides to which it gave over 6 eV, HSE06 missed the measured gap, mostly an edge of absorption, by 0.65 eV on average, and was usually too narrow.", "The remaining notes are on the crystal's structure and ground state.", "Tb and Tm are calculated as trivalent, with their 4f electrons held in the core, so those moments and levels are left out. Their PAW files are pslibrary's, regenerated with an added f projector that was set by agreement with VASP.", "Tb's filled 4f level can really lie above the anions' bands, and narrow the gap greatly. Tm's empty 4f level may really lie below the conduction band, and narrow the gap.", "The gap in r²SCAN is usually too narrow, unless a real 4f level lies inside it."], "values": {"refractive_index_at_long_wavelengths": 1.71, "electronic_permittivity": 2.93, "refractive_index_at_589_nm": 1.73, "refractive_index_at_589_nm_by_polarisation": {"at 4° from c": 1.69, "along b": 1.74, "nearly perpendicular to the bc plane": 1.75}, "birefringence_at_long_wavelengths": 0.053, "birefringence_at_589_nm": 0.055, "abbe_number": 67, "onset_of_direct_absorption_at_1_per_μm_eV": 7.25, "onset_above_band_gap_eV": 0.7, "onset_of_direct_absorption_at_10_per_μm_eV": 7.8, "direct_absorption_at_589_nm_per_μm": 0, "efficiency_of_an_ideal_solar_cell_0.5_μm_thick_by_direct_absorption_percent": 0.0}, "structure": {"cell": {"a": 6.847, "b": 8.922, "c": 4.724, "beta": 101.74}, "sites": [["Tb", "2a", 0, 0, 0], ["Tm", "2a", 0, 0.3876, 0], ["Si", "4c", 0.2187, 0.6982, 0.4133], ["O", "2b", 0, 0.7131, 0.5], ["O", "4c", 0.1192, 0.1964, 0.2844], ["O", "4c", 0.2282, 0.546, 0.2249], ["O", "4c", 0.2446, 0.8455, 0.2196]], "relaxed_in": "r²SCAN", "starting_structure": "a calculated one from the Alexandria database"}, "ground_state": {"method": "r²SCAN", "program": "our DFT code", "energy_above_hull_meV_per_atom": 2, "magnetic_order_without_4f_moments": "none"}, "notes_on_the_results": {"notes": ["Every transition is moved up by 1.14 eV, which makes the least direct gap 6.55 eV, as in HSE06. That is also its band gap.", "The transition across r²SCAN's least direct gap, at Γ, is weak: its Kane energy 2|p|²/m is 0.44 eV, as a mean over polarisations. The first transition at that point whose mean Kane energy is 1 eV or more lies 0.99 eV higher.", "Direct absorption that is under 1 per μm, but can still matter in a thick piece, begins at the least direct gap of 6.55 eV.", "Some polarisation reaches 1 per μm at 6.67 eV, and at 7.63 eV all of them do, a spread of 0.96 eV. The first polarisation lies at 32° from a and the last nearly perpendicular to the ab plane, 54° apart.", "Up to 14 eV, the mean ε₂, smoothed by 0.1 eV, has a peak of 4.1 at 11.9 eV."]}, "run_times": {"this_property": ["Our DFT code, HSE06 single point with band energies (11 atoms, 36 k-points, bands at 4 k-points): 54 s on 16 vCPUs (Intel Xeon).", "Our DFT code, r²SCAN single point with independent-particle optics (11 atoms, 120 k-points, 60-point k-mesh for the optics, 78 bands, k·p interpolation between the k-points): 59 s on 4 vCPUs (Intel Xeon).", "Our DFT code, r²SCAN single point with independent-particle optics (11 atoms, 120 k-points, 1 k-point for the optics, 31 empty bands): 27 s on 4 vCPUs (Intel Xeon).", "Together these used 20 vCPU-minutes."]}}